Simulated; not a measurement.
{"formula": "Mg3Si2O5(OH)4", "space_group": "P6_3cm", "property": "relaxed structure and formation energy", "method": {"name": "r²SCAN+rVV10", "program": "dft", "known_error": "On layered crystals in our tests, it missed measured formation enthalpies by 0.08 eV per atom and volumes by 1.9% on average. Its competing phases and elements may have used any of our builds. Put on one zero, their energies agreed within 0.13 meV per atom in nine of ten, but about one magnetic run in fifty ended in another state."}, "notes": ["A learned potential took the relaxation's first steps, and DFT finished it. No distortion of lower symmetry was looked for, except any that an order of spins or orbitals brings, so the crystal may be unstable against one.", "The hull is built from a list of measured and predicted phases of these elements, in the same method. Most of those were relaxed by a learned potential and then loosely by DFT, which in a few left the potential's cell as it was.", "The formation energy leaves out zero-point energy, which matters with so much hydrogen.", "A label such as H1 counts that element's sites, in the structure's order.", "The gap in r²SCAN+rVV10 is typically 20 to 30% too narrow, by our tests."], "values": {"formation_energy_eV_per_atom": -2.463, "energy_above_hull_meV_per_atom": 0, "cohesive_energy_eV_per_atom": 5.24, "band_gap_eV": 4.98, "gap_is_direct": true, "least_direct_gap_eV": 4.98, "density_g_per_cm3": 2.62, "volume_Å3_per_atom": 9.76, "magnetic_order": "none", "dimensions_of_bonding": 2, "is_polar": true, "nearest_neighbours_Å": {"H–O": 0.96, "Si–O": 1.59, "Mg–O": 2.01}, "neighbours": {"Mg": "6 O at 2.01 to 2.13 Å [MgO₆ octahedron, angles 84 to 99°]", "H1": "1 O at 0.96 Å, facing 3 O at 2.89 Å (O–H···O 116°, beyond van der Waals contact)", "H2": "1 O at 0.96 Å, facing 1 O at 2.06 Å (O–H···O 163°)", "Si": "4 O (1 at 1.59 and 3 at 1.65 Å) [SiO₄ tetrahedron]", "O1 and O3": "1 H at 0.96 Å and 3 Mg at 2.01 to 2.09 Å", "O2": "1 Si at 1.59 Å and 3 Mg at 2.13 Å", "O4": "2 Si at 1.65 Å (137° apart)"}, "shortest_distances_of_other_pairs_Å": {"Mg–Mg": 3.05, "Si–Si": 3.06, "Mg–Si": 3.29}, "lowest_mixture_of_other_formulas": [{"formula": "Mg2SiO3(OH)2·H2O", "space_group": "Pca2_1", "share_of_atoms": 0.65, "formation_energy_eV_per_atom": -2.2, "structure_is_by_analogy": true}, {"formula": "Mg3Si4O10(OH)2", "space_group": "P-1", "share_of_atoms": 0.233, "formation_energy_eV_per_atom": -2.84, "structure_is_from": "the Materials Project"}, {"formula": "Mg2SiO4", "space_group": "Pnma", "share_of_atoms": 0.117, "formation_energy_eV_per_atom": -3.127, "structure_is_from": "the Materials Project"}], "energy_above_that_mixture_meV_per_atom": -6}, "measured": ["Measured at 293 K: a = 5.317 Å and c = 14.551 Å (Guggenheim and Zhan, The Canadian Mineralogist 36, 1587, 1998; COD 9004511). The relaxed volume is 1.4% smaller. In the measured cell, the relaxed fractional coordinates put every atom but H within 0.05 Å of its measured place, and every H within 0.17 Å. A measured place of H is often rough, above all where it was found with X-rays, which hardly see H and put it too near the atom that it is bonded to.", "Measured: density 2560 kg/m³ (antigorite).", "Measured: density 2560 kg/m³, or 2.56 g/cm³ (antigorite).", "Measured on Mg3Si2O5(OH)4 (phase not stated): formation enthalpy -4361.7 kJ/mol (298 K).", "Measured on Mg3Si2O5(OH)4 (chrysotile, antigorite): formation enthalpy -4360 kJ/mol (298.15 K).", "Measured: volume 9.90 Å³/atom (293 K, diffraction)."], "structure": {"cell": {"a": 5.302, "c": 14.436}, "sites": [["Mg", "6c", 0.3316, 0, 0], ["H", "2a", 0, 0, 0.1445], ["H", "6c", 0.3471, 0, 0.3665], ["Si", "4b", "1/3", "2/3", 0.1918], ["O", "2a", 0, 0, 0.0781], ["O", "4b", "1/3", "2/3", 0.0814], ["O", "6c", 0.3344, 0, 0.4329], ["O", "6c", 0.4889, 0, 0.2336]], "relaxed_in": "r²SCAN+rVV10", "before_relaxation": {"source": "a measured one from the Crystallography Open Database", "space_group": "P6_3cm", "cell": {"a": 5.317, "c": 14.551}, "sites": [["Mg", "6c", 0.3327, 0, 0], ["H", "2a", 0, 0, 0.1475], ["H", "6c", 0.378, 0, 0.3685], ["Si", "4b", "1/3", "2/3", 0.1911], ["O", "2a", 0, 0, 0.0755], ["O", "4b", "1/3", "2/3", 0.0819], ["O", "6c", 0.3333, 0, 0.4329], ["O", "6c", 0.491, 0, 0.2295]]}}, "notes_on_the_results": {"notes": ["Through its 6 O, Mg shares edges with 6 Mg, and corners with 2 Si. Through its 4 O, Si shares corners with 3 Mg and 3 Si (Si–O–Si 137°).", "The strongest bonds, judged by their lengths, form layers, and the shortest contact between those is H–O at 2.06 Å. Between atoms other than H it is O–O at 2.99 Å.", "The formation energy is relative to hcp Mg, H₂ molecules, diamond Si and O₂ molecules.", "Another structure of this formula, a measured one (COD 9000848) in space group P31m, is level with the crystal, and has nearly the same volume.", "The relaxed crystal is itself among the listed phases, one from the Materials Project, and the Materials Project or the COD lists a sample in its space group.", "No moments survive from a start with parallel spins.", "The band gap is direct, at Γ."]}, "run_times": {"relaxation_and_ground_state": ["The learned potential PET-MAD, first guess at the structure, which DFT may not use (36 atoms): 12 s on 4 vCPUs (AMD EPYC).", "r²SCAN+rVV10 single point (36 atoms, 50 k-points, spin-polarised): 12 s on 16 vCPUs (AMD EPYC).", "r²SCAN+rVV10 relaxation, 2 runs (36 atoms): 14 s (147 k-points, 2 steps) and 20 s (50 k-points, 8 steps) on 16 vCPUs (AMD EPYC).", "r²SCAN+rVV10 single point with band energies (36 atoms, 50 k-points, bands at 38 k-points): 17 s on 16 vCPUs (AMD EPYC).", "r²SCAN+rVV10 single point with band energies (36 atoms, 50 k-points, bands at 3 k-points): 28 s on 4 vCPUs (Intel Xeon).", "Together these used 19 vCPU-minutes."]}}